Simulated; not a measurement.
{"formula": "Rb2MoO2F4", "space_group": "Cmc2_1", "property": "spin–orbit splittings at the band edges", "method": {"name": "r²SCAN with spin–orbit coupling", "program": "dft", "known_error": "In our tests on 11 semiconductors with no atom heavier than tellurium, r²SCAN's split-off energies were typically 5% under the measured ones (in Carrier and Wei, arXiv:cond-mat/0403409), while its gaps are usually too narrow, and its spin splittings have had only one test against measurement (Sakano et al., arXiv:1205.3005)."}, "notes": ["The bands, and so the gap, were made self-consistent with spin–orbit coupling, with no atom moved.", "Coordinates of k are in the reciprocal axes of the conventional cell.", "The remaining notes are on the crystal's structure and ground state.", "In a wide-gap oxide of Ti, V, Nb, Ta, Mo or W, the gap in r²SCAN is typically 0 to 15% below the measured edge of absorption, by our tests."], "values": {"r²SCAN_gap_without_the_coupling_eV": 4.01, "r²SCAN_gap_with_the_coupling_eV": 4.0, "valence_top_at": "near k = (0, 0.08, 0.46)", "conduction_bottom_at": "near k = (0.06, 1, 0.44)", "valence_spin_splitting_meV": 0, "conduction_spin_splitting_meV": 6}, "structure": {"cell": {"a": 5.978, "b": 14.144, "c": 7.096}, "sites": [["Rb", "4a", 0, 0.0472, 0], ["Rb", "4a", 0, 0.2743, 0.4922], ["Mo", "4a", 0, 0.3839, 0.9791], ["O", "8b", 0.2243, 0.3801, 0.8273], ["F", "4a", 0, 0.2478, 0.024], ["F", "4a", 0, 0.4832, 0.5207], ["F", "8b", 0.2218, 0.3809, 0.1999]], "relaxed_in": "r²SCAN", "starting_structure": "a calculated one from the Materials Project"}, "ground_state": {"method": "r²SCAN", "program": "dft", "energy_above_hull_meV_per_atom": 0, "magnetic_order": "none"}, "notes_on_the_results": {"notes": ["Without the coupling, neither edge is a threefold level that lies clear of the other bands, so no split-off energy is given.", "Spins at the valence edge: the band's two branches lie within 1 meV of each other. At the zone-boundary point k = (0, 0, 0.5) the level is fourfold, or nearly, so no one linear coefficient describes it.", "Spins at the conduction edge: the next level's spin isn't opposed to the edge's. The edge and the nearest level with an opposed spin lie 6.1 meV apart. The edge lies 0.076 Å⁻¹ from the zone-boundary point k = (0, 1, 0.5), where time reversal makes them meet, and 1.9 meV lower than the band there. At that point the level is fourfold, or nearly, so no one linear coefficient describes it."]}, "run_times": {"this_property": ["r²SCAN+SOC single point with band energies (18 atoms, 36 k-points, with a search for the band edges over many further k-points): 72 s on 16 vCPUs (Intel Xeon)."]}}